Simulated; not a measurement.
{"formula": "ZrPd3Au4", "space_group": "Immm", "property": "Bader charges", "method": {"name": "r²SCAN, with Bader's analysis of the density", "program": "our DFT code", "known_error": "In our tests on over 100 crystals, our DFT code's and VASP's mean charges of an element differed by 0.01 e in the median, and by about 0.3 e at most, in perchlorates, where our DFT code's match a calculation with all the electrons."}, "notes": ["Sites are numbered by element in the order of the structure's list, and are given only where an element's atoms differ by 0.05 e or more.", "A Bader charge is not an oxidation state: in a salt it's usually smaller, and in an alloy it also counts how the atoms share the space.", "Our own script averages the atoms' charges, and gives any maximum of the density on a bond between two like atoms of a non-metal or metalloid to those atoms.", "Electrons between the atoms, as in an electride, count as an atom's unless the density has a maximum there.", "The values leave out spin–orbit coupling."], "values": {"mean_charges_e": {"Zr": 1.88, "Pd": -0.29, "Au": -0.25}, "charges_of_unlike_sites_e": {"Pd1": -0.43, "Pd2": -0.23, "Au1": -0.1, "Au2": -0.4}, "mean_basin_volumes_Å3": {"Zr": 12.3, "Pd": 16.4, "Au": 18.3}}, "structure": {"cell": {"a": 3.934, "b": 4.098, "c": 16.698}, "sites": [["Zr", "2a", 0, 0, 0], ["Pd", "2c", 0.5, 0.5, 0], ["Pd", "4j", 0.5, 0, 0.1197], ["Au", "4i", 0, 0, 0.2547], ["Au", "4j", 0.5, 0, 0.3782]], "relaxed_in": "r²SCAN", "starting_structure": "a calculated one from the Open Quantum Materials Database"}, "ground_state": {"method": "r²SCAN", "program": "our DFT code", "energy_above_hull_meV_per_atom": 0, "magnetic_order": "none"}, "run_times": {"this_property": ["Our DFT code, r²SCAN single point with Bader charges (8 atoms, 675 k-points): 34 s on 4 vCPUs (AMD EPYC)."]}}